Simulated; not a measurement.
{"formula": "La2ScInO6", "space_group": "P2_1/c", "property": "infrared spectrum", "method": {"name": "r²SCAN, from the harmonic vibrations at Γ and the Born charges", "program": "dft", "known_error": "In our tests of r²SCAN on 200 measured infrared and Raman lines of 41 crystals, half of the frequencies were within 1.6% and nine in ten within 7%, soft ones worst, but no intensity was compared with a measurement."}, "notes": ["By symmetry, the optical modes are 12Ag + 12Bg, seen in Raman spectra alone; and 17Au + 16Bu, seen in infrared spectra alone.", "Only a few kinds of bond are examined in naming a mode's motion, so it may also stretch others.", "The lines are at their harmonic, transverse frequencies. Stability away from Γ wasn't calculated. Intensities are areas, averaged over directions and for a mole of the formula as it's written. A relative one has the largest as 100, and is null where symmetry forbids the line. Brackets give the direction of the field that is absorbed. Only the main shares of the kinetic energy are given.", "The remaining notes are on the crystal's structure and ground state.", "The gap in r²SCAN is typically 20 to 30% too narrow, by our tests."], "caution": "Some of these results are doubtful; see the notes after them.", "values": {"infrared_active_lines": 33, "strongest_line_cm-1": 336, "its_intensity_km_per_mol": 1223, "total_intensity_km_per_mol": 9703, "highest_polar_longitudinal_frequency_cm-1": 632, "lines": [{"frequency_cm-1": 85, "symmetry": "Au (∥ b)", "relative_intensity": 0, "raman_active": false, "kinetic_energy": "La 78%"}, {"frequency_cm-1": 101, "symmetry": "Au (∥ b)", "relative_intensity": 3, "raman_active": false, "kinetic_energy": "La 72%, In 17%"}, {"frequency_cm-1": 102, "symmetry": "Ag", "relative_intensity": null, "raman_active": true, "kinetic_energy": "La 97%"}, {"frequency_cm-1": 105, "symmetry": "Bu (⊥ b)", "relative_intensity": 4, "raman_active": false, "kinetic_energy": "La 66%, In 26%"}, {"frequency_cm-1": 108, "symmetry": "Bg", "relative_intensity": null, "raman_active": true, "kinetic_energy": "La 97%"}, {"frequency_cm-1": 118, "symmetry": "Ag", "relative_intensity": null, "raman_active": true, "kinetic_energy": "La 90%"}, {"frequency_cm-1": 122, "symmetry": "Ag", "relative_intensity": null, "raman_active": true, "kinetic_energy": "La 66%, O 34%"}, {"frequency_cm-1": 127, "symmetry": "Bu (⊥ b)", "relative_intensity": 41, "raman_active": false, "kinetic_energy": "O 50%, La 30%"}, {"frequency_cm-1": 135, "symmetry": "Au (∥ b)", "relative_intensity": 3, "raman_active": false, "kinetic_energy": "In 39%, O 26%, La 23%"}, {"frequency_cm-1": 138, "symmetry": "Bg", "relative_intensity": null, "raman_active": true, "kinetic_energy": "La 67%, O 33%"}, {"frequency_cm-1": 143, "symmetry": "Bu (⊥ b)", "relative_intensity": 17, "raman_active": false, "kinetic_energy": "In 50%, La 25%"}, {"frequency_cm-1": 147, "symmetry": "Bg", "relative_intensity": null, "raman_active": true, "kinetic_energy": "La 97%"}, {"frequency_cm-1": 148, "symmetry": "Bu (⊥ b)", "relative_intensity": 38, "raman_active": false, "kinetic_energy": "La 39%, In 29%, O 25%"}, {"frequency_cm-1": 156, "symmetry": "Au (∥ b)", "relative_intensity": 3, "raman_active": false, "kinetic_energy": "In 69%"}, {"frequency_cm-1": 159, "symmetry": "Au (∥ b)", "relative_intensity": 29, "raman_active": false, "kinetic_energy": "In 43%, La 32%, O 18%"}, {"frequency_cm-1": 177, "symmetry": "Bg", "relative_intensity": null, "raman_active": true, "kinetic_energy": "O 77%, La 23%"}, {"frequency_cm-1": 199, "symmetry": "Ag", "relative_intensity": null, "raman_active": true, "kinetic_energy": "O 63%, La 37%"}, {"frequency_cm-1": 207, "symmetry": "Au (∥ b)", "relative_intensity": 2, "raman_active": false, "kinetic_energy": "O 67%, In 24%"}, {"frequency_cm-1": 217, "symmetry": "Au (∥ b)", "relative_intensity": 26, "raman_active": false, "kinetic_energy": "O 64%, Sc 26%"}, {"frequency_cm-1": 220, "symmetry": "Bu (⊥ b)", "relative_intensity": 61, "raman_active": false, "kinetic_energy": "O 49%, In 45%"}, {"frequency_cm-1": 222, "symmetry": "Bu (⊥ b)", "relative_intensity": 41, "raman_active": false, "kinetic_energy": "In 52%, O 40%"}, {"frequency_cm-1": 228, "symmetry": "Bg", "relative_intensity": null, "raman_active": true, "kinetic_energy": "O 98%"}, {"frequency_cm-1": 242, "symmetry": "Au (∥ b)", "relative_intensity": 76, "raman_active": false, "kinetic_energy": "O 66%, In 30%"}, {"frequency_cm-1": 249, "symmetry": "Bu (⊥ b)", "relative_intensity": 4, "raman_active": false, "kinetic_energy": "O 47%, Sc 35%"}, {"frequency_cm-1": 262, "symmetry": "Ag", "relative_intensity": null, "raman_active": true, "kinetic_energy": "O 95%"}, {"frequency_cm-1": 277, "symmetry": "Au (∥ b)", "relative_intensity": 1, "raman_active": false, "kinetic_energy": "Sc 48%, O 42%"}, {"frequency_cm-1": 277, "symmetry": "Ag", "relative_intensity": null, "raman_active": true, "kinetic_energy": "O 96%"}, {"frequency_cm-1": 297, "symmetry": "Au (∥ b)", "relative_intensity": 2, "raman_active": false, "kinetic_energy": "O 62%, Sc 18%"}, {"frequency_cm-1": 297, "symmetry": "Bu (⊥ b)", "relative_intensity": 17, "raman_active": false, "kinetic_energy": "O 77%"}, {"frequency_cm-1": 302, "symmetry": "Bg", "relative_intensity": null, "raman_active": true, "kinetic_energy": "O 96%"}, {"frequency_cm-1": 305, "symmetry": "Bu (⊥ b)", "relative_intensity": 3, "raman_active": false, "kinetic_energy": "Sc 48%, O 38%"}, {"frequency_cm-1": 322, "symmetry": "Au (∥ b)", "relative_intensity": 51, "raman_active": false, "kinetic_energy": "Sc 77%, O 18%"}, {"frequency_cm-1": 324, "symmetry": "Au (∥ b)", "relative_intensity": 3, "raman_active": false, "kinetic_energy": "O 73%, Sc 22%"}, {"frequency_cm-1": 328, "symmetry": "Bg", "relative_intensity": null, "raman_active": true, "kinetic_energy": "O 94%"}, {"frequency_cm-1": 329, "symmetry": "Bu (⊥ b)", "relative_intensity": 94, "raman_active": false, "kinetic_energy": "Sc 49%, O 49%"}, {"frequency_cm-1": 336, "symmetry": "Bu (⊥ b)", "relative_intensity": 100, "raman_active": false, "kinetic_energy": "O 50%, Sc 42%"}, {"frequency_cm-1": 353, "symmetry": "Ag", "relative_intensity": null, "raman_active": true, "kinetic_energy": "O 99%"}, {"frequency_cm-1": 355, "symmetry": "Bu (⊥ b)", "relative_intensity": 43, "raman_active": false, "kinetic_energy": "Sc 51%, O 39%"}, {"frequency_cm-1": 381, "symmetry": "Au (∥ b)", "relative_intensity": 14, "raman_active": false, "kinetic_energy": "O 60%, Sc 32%"}, {"frequency_cm-1": 392, "symmetry": "Ag", "relative_intensity": null, "raman_active": true, "kinetic_energy": "O 100%"}, {"frequency_cm-1": 393, "symmetry": "Bg", "relative_intensity": null, "raman_active": true, "kinetic_energy": "O 99%"}, {"frequency_cm-1": 396, "symmetry": "Ag", "relative_intensity": null, "raman_active": true, "kinetic_energy": "O 100%"}, {"frequency_cm-1": 437, "symmetry": "Ag", "relative_intensity": null, "raman_active": true, "kinetic_energy": "O 100%", "motion": "stretches In–O and Sc–O"}, {"frequency_cm-1": 443, "symmetry": "Bu (⊥ b)", "relative_intensity": 0, "raman_active": false, "kinetic_energy": "O 96%"}, {"frequency_cm-1": 443, "symmetry": "Bg", "relative_intensity": null, "raman_active": true, "kinetic_energy": "O 100%", "motion": "stretches In–O and Sc–O"}, {"frequency_cm-1": 450, "symmetry": "Ag", "relative_intensity": null, "raman_active": true, "kinetic_energy": "O 100%", "motion": "stretches In–O and Sc–O"}, {"frequency_cm-1": 468, "symmetry": "Au (∥ b)", "relative_intensity": 8, "raman_active": false, "kinetic_energy": "O 94%", "motion": "stretches In–O"}, {"frequency_cm-1": 485, "symmetry": "Bg", "relative_intensity": null, "raman_active": true, "kinetic_energy": "O 100%"}, {"frequency_cm-1": 487, "symmetry": "Bu (⊥ b)", "relative_intensity": 3, "raman_active": false, "kinetic_energy": "O 94%", "motion": "stretches In–O and Sc–O"}, {"frequency_cm-1": 495, "symmetry": "Au (∥ b)", "relative_intensity": 37, "raman_active": false, "kinetic_energy": "O 94%", "motion": "stretches In–O and Sc–O"}, {"frequency_cm-1": 498, "symmetry": "Bu (⊥ b)", "relative_intensity": 33, "raman_active": false, "kinetic_energy": "O 94%", "motion": "stretches In–O and Sc–O"}, {"frequency_cm-1": 506, "symmetry": "Au (∥ b)", "relative_intensity": 2, "raman_active": false, "kinetic_energy": "O 86%", "motion": "stretches Sc–O"}, {"frequency_cm-1": 510, "symmetry": "Au (∥ b)", "relative_intensity": 8, "raman_active": false, "kinetic_energy": "O 87%", "motion": "stretches In–O and Sc–O"}, {"frequency_cm-1": 526, "symmetry": "Bu (⊥ b)", "relative_intensity": 25, "raman_active": false, "kinetic_energy": "O 95%", "motion": "stretches In–O and Sc–O"}, {"frequency_cm-1": 588, "symmetry": "Bg", "relative_intensity": null, "raman_active": true, "kinetic_energy": "O 97%", "motion": "stretches In–O and Sc–O"}, {"frequency_cm-1": 630, "symmetry": "Bg", "relative_intensity": null, "raman_active": true, "kinetic_energy": "O 100%", "motion": "stretches In–O and Sc–O"}, {"frequency_cm-1": 643, "symmetry": "Ag", "relative_intensity": null, "raman_active": true, "kinetic_energy": "O 100%", "motion": "stretches In–O and Sc–O"}]}, "structure": {"cell": {"a": 5.706, "b": 5.872, "c": 9.969, "beta": 124.92}, "sites": [["La", "4e", 0.2638, 0.0488, 0.7507], ["Sc", "2a", 0, 0, 0], ["In", "2d", 0.5, 0, 0.5], ["O", "4e", 0.1403, 0.0385, 0.2457], ["O", "4e", 0.2536, 0.7056, 0.0574], ["O", "4e", 0.3504, 0.1971, 0.0545]], "relaxed_in": "r²SCAN", "starting_structure": "a calculated one from the Alexandria database"}, "ground_state": {"method": "r²SCAN", "program": "dft", "energy_above_hull_meV_per_atom": 0, "magnetic_order": "none"}, "notes_on_the_results": {"notes": ["The second strongest line, at 329 cm⁻¹, is 94% as strong as the strongest, so a small error could make them change places.", "The Born charges, as means over directions and each element's atoms, are 4.16 for La, 3.93 for Sc, 3.44 for In and −2.62 for O. A line's dipole needn't follow from the mean Born charges, since their principal values run from −3.13 to −2.05 for O."]}, "run_times": {"this_property": ["r²SCAN DFPT Γ-point phonons, permittivity and Born charges with their ground state (20 atoms, 36 k-points, further k-points of its own for the field's response): 56 s on 16 vCPUs (AMD EPYC)."]}}